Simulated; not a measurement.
{"formula": "NH4Ni(HCO2)Cl2", "space_group": "C2/c", "property": "lattice thermal conductivity", "of": {"temperature_K": 600}, "method": {"name": "the phonons' Boltzmann equation with three-phonon, four-phonon and isotope scattering but none by spins, and wave-like tunnelling between branches, on forces from r²SCAN+U+rVV10", "program": "The DFT code, phono3py 4.13 and FourPhonon 1.3, with our own scripts for the force constants", "known_error": "In our tests near 300 K, some in PBEsol, crystals that were too anharmonic for this method or had imaginary modes came out at 0.3 to 4 times the measured value."}, "notes": ["The crystal is taken as perfectly ordered, and any mixing of its elements on one kind of site, as in a solid solution, would usually lower the conductivity, and greatly if their masses differ widely.", "The forces are those of the ferromagnetic state that was calculated, at 0 K. Heat that the spins carry is left out, and so is their scattering of phonons. That scattering would lower the lattice's part, above all where the spins are disordered. In our test at 300 K, MnF₂, MnO and MnTe, and NiO and Fe₂O₃ with a U, came out at 0.7 to 1.4 times their measured conductivities, but Cr₂O₃ at 3.4 times.", "Wavevectors q are in the reciprocal axes of the conventional cell.", "The remaining notes are on the crystal's structure and ground state.", "In our tests on oxides of divalent Mn or Ni, the gap in r²SCAN with a U was mostly too narrow, by up to 1.8 eV.", "r²SCAN+U+rVV10 can choose the wrong magnetic order, or give one to a crystal that really has none."], "caution": "Some of these results are doubtful; see the notes after them.", "structure": {"cell": {"a": 7.483, "b": 11.311, "c": 6.734, "beta": 107.79}, "sites": [["N", "4e", 0, 0.3217, 0.25], ["H", "4e", 0, 0.6798, 0.25], ["H", "8f", 0.0171, 0.2688, 0.3805], ["H", "8f", 0.1139, 0.3756, 0.269], ["Ni", "4a", 0, 0, 0], ["C", "4e", 0, 0.7769, 0.25], ["O", "8f", 0.0099, 0.1736, 0.5863], ["Cl", "8f", 0.2328, 0.0431, 0.3285]], "relaxed_in": "r²SCAN+U+rVV10 (U = 2.4 eV on Ni)", "starting_structure": "a calculated one from the Materials Project"}, "values": {"conductivity_W_per_m_K": null}, "ground_state": {"method": "r²SCAN+U+rVV10", "program": "dft", "energy_above_hull_meV_per_atom": 50, "magnetic_order": "ferromagnetic", "kind_of_order_is_decided_in_this_method": false}, "notes_on_the_results": {"notes": ["The conductivity isn't settled, since the calculation gives its phonons a mean width of 86.5% of their frequencies, counting none as over 100%, which is too wide for the method, whose limit is 8%. That width may be the method's error, since the crystal has stiff bonds, with phonons up to 3427 cm⁻¹, and where such bonds swing, as in a molecular ion, this method can overstate four-phonon scattering. Without four-phonon scattering, whose calculated rates are unsure once they are so high, the mean width would be 6.9%. The fitted force constants give no imaginary phonon.", "Much of the heat would pass by tunnelling between modes, which this method overestimates in a crystal of weakly bound layers, chains or molecules. The solution itself came to 2.31 W/(m K), as a mean over directions. That and the figures below may be far off, and count as no values. In our tests, crystals that were too anharmonic mostly came out at 0.4 to 0.9 times their measured conductivities, but CuI at 4 times. The force constants were fitted to the forces in 70 randomly displaced supercells, with Born charges found by perturbation theory with PBEsol+U, on the crystal as relaxed in that, with a U of 6.2 eV on Ni.", "By direction, the solution came to 2.24 W/(m K) along a, 2.60 along b and 2.26 along c, and its principal values are 1.92, 2.42 and 2.60. The lowest lies 35° from the normal to b and c. The lowest isn't settled, since much of it is tunnelling between modes, which this method overestimates across weakly bound layers or chains. The middle principal value, 2.42, may be too high, since 97% of it is tunnelling between modes, which this method overestimates across weakly bound chains or molecules.", "The heat capacity is 2.53 MJ/(m³ K). In displacements as large as classical thermal motion's, the cubic forces are 22% of the harmonic ones. The strongest bonds set that figure, which says little of a loosely held atom. Over all the modes, most of which carry little heat, the phonons' widths are on average 86.5% of their frequencies, and would be 6.9% without four-phonon scattering. Four-phonon collisions make 87% of the scattering of those that carry the heat.", "Half of the heat is carried by phonons below 47 cm⁻¹, and nine tenths below 109, in a spectrum that reaches 3427 and whose widest gap runs from 1748 to 3031. Half is carried by free paths of over 0.76 nm, in modes that hold 0.51% of the heat capacity. Half is carried by phonons that are faster than 2.4 km/s, and half by those that live longer than 0.29 ps. These medians follow whichever modes still carry the heat, so more scattering can raise them.", "By frequency, in steps of 20 cm⁻¹ from zero, the shares of the heat are 12, 22, 46, 5, 4, 3, 1, 1, 1 and 1%, with 5% above 200. By branch, counted from the lowest at each wavevector, the first 6 carry 21, 24, 5, 34, 2 and 2%, and the other 66 together 11%.", "These are the 8 modes with the largest shares of the heat on this mesh of 294 wavevectors, each with its number of equivalent wavevectors, its frequency, speed and lifetime, and their joint share: branch 4 at q = (0, 0, 1/7), ×2, 47 cm⁻¹, 6.3 km/s, 0.82 ps, 9.2%; branch 4 at q = (0, 1/3, 0), ×2, 42 cm⁻¹, 4.0 km/s, 1.0 ps, 7.3%; branch 4 at q = (1/7, 0, −1/7), ×2, 47 cm⁻¹, 6.1 km/s, 0.35 ps, 3.7%; branch 4 at q = (1/7, 0, 1/7), ×2, 51 cm⁻¹, 5.6 km/s, 0.47 ps, 3.4%; branch 2 at q = (1/7, 0, 0), ×2, 15 cm⁻¹, 2.3 km/s, 2.4 ps, 3.2%; branch 1 at q = (1/7, 0, 0), ×2, 13 cm⁻¹, 2.1 km/s, 2.1 ps, 2.4%; branch 2 at q = (0, 0, 1/7), ×2, 16 cm⁻¹, 2.4 km/s, 1.2 ps, 1.9%; branch 4 at q = (1/7, 1/3, 0), ×4, 49 cm⁻¹, 3.8 km/s, 0.19 ps, 1.7%. The modes nearest Γ also stand for the longer waves that the mesh misses, so their shares, and those of the lowest frequencies, depend on the mesh. The four-phonon rates are sampled at random, so the lifetime and share of a mode that is scattered mostly that way can be far off.", "It would be 33% higher without four-phonon scattering, the same with one isotope of each element, and the same by relaxation times, which treat every collision as resisting the flow. Tunnelling between modes gives 97% of it, or 2.3 W/(m K), which is left out of the shares of the heat above. In grains of 100 nm, whose walls scatter every phonon, it is 2.31 W/(m K), or 100% as much. That includes 2.3 W/(m K) of tunnelling, which was calculated again with the walls' scattering added to the modes' widths. Of the heat in those grains, tunnelling aside, half is carried below 47 cm⁻¹ and nine tenths below 110, and the lowest three branches carry 51%. Tunnelling isn't calculated again for the mean values without four-phonon scattering and with one isotope of each element, but is held at 2.3 W/(m K).", "By the fitted force constants, the lowest optical mode at Γ is 18 cm⁻¹, with 49% of its kinetic energy on Cl, 30% on O and 13% on C; and the lowest mode of the waves that double the cell, at q = (1/2, 1/2, 0), is 25 cm⁻¹, with 36% of its kinetic energy on Cl, 33% on Ni and 18% on O. Under 40 cm⁻¹ the fit can be off by tens of cm⁻¹, and can hide a weak instability. A mode can be low because its atoms are heavy, so these shares needn't show which atom is held most loosely.", "At 600 K its phonons are strongly damped. Heat then also shifts their frequencies, which is left out, and can change the value by a third or more. The widths and the four-phonon share may be too high, and the conductivity too low, since the crystal has stiff bonds, with phonons up to 3427 cm⁻¹, and where such bonds swing, as in a molecular ion, this method can overstate four-phonon scattering. Hydrogen's zero-point motion is large, and its effect on the force constants is left out. In our test, r²SCAN gave LiH 1.5 times its measured conductivity, and NaH 3 times a pressed pellet's.", "In its harmonic spectrum, by frozen waves, a mode at Γ or on the zone's boundary is too soft, beside the calculation's noise, to be sure of its frequency or that it's real.", "The remaining notes are on the crystal's structure and ground state.", "The magnetic order is undecided, since the lowest states are too close to rank with confidence.", "The gap depends on the order: in r²SCAN+U+rVV10 and on the same k-points, another state, with opposed spins and no net moment, has a gap that is 0.24 eV wider."]}, "run_times": {"this_property": ["Drawing of randomly displaced supercells: 2 s on 4 vCPUs (AMD EPYC).", "r²SCAN+U+rVV10 single point, 74 runs (spin-polarised): from 8 s (72 atoms, 4 k-points) to 44 s (120 atoms, 2×2×2 k-mesh) on 16 vCPUs (AMD EPYC), summing to 24 min.", "PBEsol+U single point (24 atoms, 36 k-points, spin-polarised): 10 s on 4 vCPUs (AMD EPYC).", "PBEsol+U relaxation, 3 runs (24 atoms, spin-polarised): from 7 s (36 k-points, 2 steps) to 17 s (144 k-points, 2 steps) on 16 vCPUs (AMD EPYC), summing to 41 s.", "PBEsol+U single point with band energies, 2 runs (24 atoms, 144 k-points, spin-polarised): 13 s (bands at 27 k-points) and 21 s (bands at 84 k-points) on 16 vCPUs (AMD EPYC).", "PBEsol+U DFPT permittivity and Born charges with their ground state (24 atoms, 36 k-points, further k-points of its own for the field's response, spin-polarised): 28 s on 16 vCPUs (AMD EPYC).", "phono3py and FourPhonon, phonon Boltzmann transport with three-phonon scattering and randomly sampled four-phonon processes, after a fit of force constants to given forces (24 atoms, 294 three-phonon q-points): 8.9 min on 16 vCPUs (AMD EPYC).", "Together these used 9.2 vCPU-hours."]}}